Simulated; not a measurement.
{"series": "Wet etching of SiF₃–N(SiH₃)₂, with 6 further water molecules", "what_changes": "the etchant", "about": "These values are gathered from the members' own records, and the series may have further members that aren't given here. A pair of members is compared in the methods that have both. The methods disagree on it if two put it in opposite orders, each by more than any stated margin, and it's otherwise too close to tell if one is within that margin. Signs are counted likewise. A percentage is null where the mean size is within the margin. Agreement between methods doesn't show that they're right.", "quantities": [{"quantity": "the free-energy barrier at 25 °C, in kJ/mol, as the largest rise from the separate reactants, their complex or an intermediate", "methods_and_checks": ["Each cluster is a free molecule, whose name gives the bond that breaks after a dash, or as atoms 1 and 2 of its SMILES, and one step's rate isn't a film's etch rate. The functionals' values are def2-TZVPD single points by PySCF 2.15.1, in SMD water unless another continuum is named, on B3LYP-D4's structures, which a learned potential proposed, and with B3LYP-D4's vibrations. Any CCSD(T) is Psi4 1.11's DLPNO, with MP2's correction to the basis limit and ωB97M-V's solvation. The separate reactants are the cluster alone, and the etchant with its waters, each at 1 mol/L but for water, which is pure. Every method's barrier is along the path whose top is the lowest found by ωB97M-V, though it may start from a minimum beside that path, and every method's highest free energy is on that same path, which needn't be the lowest by the other methods. These calculations missed their check against measurements. ωB97M-V's barriers are 13 kJ/mol (17%) off on average for molecules in water, and order 49 of 53 clearly different pairs rightly, but its differences are about as far off as the measured ones are large. Against films' etch rates it's 27 kJ/mol (30%) off for Si, Ge and their compounds, and 44 (54%) too low for metals' oxides. It orders only 24 of 35 clear pairs of films rightly, and wrongly makes nitride faster than silica in dilute HF, and Ge slower than Si in H₂O₂.", {"for": ["OH⁻", "H₃O⁺ (hydrolysis)"], "about": "Water's own path also runs in such a bath, so a barrier above water's doesn't mean that this etchant slows the step."}, {"for": ["H₃O⁺ (hydrolysis)"], "about": "H₃O⁺ has to stay beside the bond, and one of its own few waters attacks, so its barrier is probably higher than in a bath. "}], "members": [{"member": "water", "note": "Associative. Its record lists a doubt.", "ωB97M-V": 33.4, "PBE0-D3(BJ)": 38.6, "r²SCAN-D4": 34.7, "LC-ωPBE-D3(BJ)": 36.9, "ωB97M-V in C-PCM": 36.3}, {"member": "OH⁻", "note": "Associative.", "ωB97M-V": 80.7, "PBE0-D3(BJ)": 73.5, "r²SCAN-D4": 63.5, "LC-ωPBE-D3(BJ)": 69.0, "ωB97M-V in C-PCM": 85.8}, {"member": "H₃O⁺ (hydrolysis)", "note": "Associative.", "PBE0-D3(BJ)": 44.7, "r²SCAN-D4": 39.5, "LC-ωPBE-D3(BJ)": 46.7, "ωB97M-V in C-PCM": 55.9}, {"member": "HF", "note": "Associative.", "ωB97M-V": 31.5, "PBE0-D3(BJ)": 36.0, "r²SCAN-D4": 32.4, "LC-ωPBE-D3(BJ)": 33.8, "ωB97M-V in C-PCM": 36.0}, {"member": "F⁻", "note": "Associative.", "ωB97M-V": 49.0, "PBE0-D3(BJ)": 41.7, "r²SCAN-D4": 34.6, "LC-ωPBE-D3(BJ)": 41.1, "ωB97M-V in C-PCM": 44.6}, {"member": "HF₂⁻", "note": "Associative. Its record lists a doubt.", "ωB97M-V": 38.2, "PBE0-D3(BJ)": 40.5, "r²SCAN-D4": 39.2, "LC-ωPBE-D3(BJ)": 39.0, "ωB97M-V in C-PCM": 39.1}, {"member": "H₃PO₄", "note": "Associative.", "ωB97M-V": 36.7, "PBE0-D3(BJ)": 38.3, "r²SCAN-D4": 33.2, "LC-ωPBE-D3(BJ)": 32.4, "ωB97M-V in C-PCM": 50.8}]}, {"quantity": "the path's highest free energy above the separate reactants at 25 °C, in kJ/mol", "methods_and_checks": ["Each cluster is a free molecule, whose name gives the bond that breaks after a dash, or as atoms 1 and 2 of its SMILES, and one step's rate isn't a film's etch rate. The functionals' values are def2-TZVPD single points by PySCF 2.15.1, in SMD water unless another continuum is named, on B3LYP-D4's structures, which a learned potential proposed, and with B3LYP-D4's vibrations. Any CCSD(T) is Psi4 1.11's DLPNO, with MP2's correction to the basis limit and ωB97M-V's solvation. The separate reactants are the cluster alone, and the etchant with its waters, each at 1 mol/L but for water, which is pure. Every method's barrier is along the path whose top is the lowest found by ωB97M-V, though it may start from a minimum beside that path, and every method's highest free energy is on that same path, which needn't be the lowest by the other methods. These calculations missed their check against measurements. ωB97M-V's barriers are 13 kJ/mol (17%) off on average for molecules in water, and order 49 of 53 clearly different pairs rightly, but its differences are about as far off as the measured ones are large. Against films' etch rates it's 27 kJ/mol (30%) off for Si, Ge and their compounds, and 44 (54%) too low for metals' oxides. It orders only 24 of 35 clear pairs of films rightly, and wrongly makes nitride faster than silica in dilute HF, and Ge slower than Si in H₂O₂.", {"for": ["OH⁻", "H₃O⁺ (hydrolysis)"], "about": "Water's own path also runs in such a bath, so a barrier above water's doesn't mean that this etchant slows the step."}, {"for": ["H₃O⁺ (hydrolysis)"], "about": "H₃O⁺ has to stay beside the bond, and one of its own few waters attacks, so its barrier is probably higher than in a bath. "}], "members": [{"member": "water", "ωB97M-V": 33.4, "PBE0-D3(BJ)": 38.6, "r²SCAN-D4": 34.7, "LC-ωPBE-D3(BJ)": 36.9, "ωB97M-V in C-PCM": 36.3}, {"member": "OH⁻", "ωB97M-V": 39.3, "PBE0-D3(BJ)": 39.0, "r²SCAN-D4": 35.5, "LC-ωPBE-D3(BJ)": 43.2, "ωB97M-V in C-PCM": 36.7}, {"member": "H₃O⁺ (hydrolysis)", "PBE0-D3(BJ)": 44.7, "r²SCAN-D4": 39.5, "LC-ωPBE-D3(BJ)": 46.7, "ωB97M-V in C-PCM": 55.9}, {"member": "HF", "ωB97M-V": 28.7, "PBE0-D3(BJ)": 33.4, "r²SCAN-D4": 26.1, "LC-ωPBE-D3(BJ)": 32.6, "ωB97M-V in C-PCM": 36.0}, {"member": "F⁻", "ωB97M-V": 36.7, "PBE0-D3(BJ)": 39.2, "r²SCAN-D4": 32.7, "LC-ωPBE-D3(BJ)": 41.1, "ωB97M-V in C-PCM": 37.7}, {"member": "HF₂⁻", "ωB97M-V": 38.2, "PBE0-D3(BJ)": 40.5, "r²SCAN-D4": 39.2, "LC-ωPBE-D3(BJ)": 39.0, "ωB97M-V in C-PCM": 39.1}, {"member": "H₃PO₄", "ωB97M-V": 36.7, "PBE0-D3(BJ)": 38.3, "r²SCAN-D4": 33.2, "LC-ωPBE-D3(BJ)": 32.4, "ωB97M-V in C-PCM": 50.8}]}, {"quantity": "the free energy of the whole reaction with the neutral reagent, between separate molecules with no explicit water at 25 °C, in kJ/mol", "methods_and_checks": ["Each cluster is a free molecule, whose name gives the bond that breaks after a dash, or as atoms 1 and 2 of its SMILES, and one step's rate isn't a film's etch rate. The functionals' values are def2-TZVPD single points by PySCF 2.15.1, in SMD water unless another continuum is named, on B3LYP-D4's structures, which a learned potential proposed, and with B3LYP-D4's vibrations. Any CCSD(T) is Psi4 1.11's DLPNO, with MP2's correction to the basis limit and ωB97M-V's solvation. The separate reactants are the cluster alone, and the etchant with its waters, each at 1 mol/L but for water, which is pure.", "Against eight measured equilibria, ωB97M-V's net reactions are 28 kJ/mol (109%) too favourable for the four in which HF replaces a borate's OH, and 6 (47%) off on average for the rest.", {"for": ["HF"], "about": "Against the NBS tables (Wagman et al., J. Phys. Chem. Ref. Data 11, Suppl. 2, 1982), ωB97M-V in SMD hydrates a lone HF 14 kJ/mol (43%) too weakly, and a water 4 kJ/mol (16%) too strongly, which by itself makes the side with HF too high."}], "members": [{"member": "water", "ωB97M-V": -38.2, "PBE0-D3(BJ)": -36.5, "r²SCAN-D4": -42.2, "LC-ωPBE-D3(BJ)": -33.6, "CCSD(T)": -39.1, "ωB97M-V in C-PCM": -42.2}, {"member": "HF", "ωB97M-V": -50.0, "PBE0-D3(BJ)": -47.3, "r²SCAN-D4": -57.0, "LC-ωPBE-D3(BJ)": -43.2, "CCSD(T)": -53.4, "ωB97M-V in C-PCM": -51.4}, {"member": "H₃PO₄", "ωB97M-V": -13.8, "PBE0-D3(BJ)": -12.5, "r²SCAN-D4": -17.3, "LC-ωPBE-D3(BJ)": -10.6, "CCSD(T)": -16.5, "ωB97M-V in C-PCM": -17.0}], "agreement": {"margin": 4.0, "all methods": {"on_each_member's_sign": {"agree": 3, "disagree": 0}, "on_each_pair's_order": {"agree": 3, "disagree": 0}}, "PBE0-D3(BJ) against ωB97M-V": {"on_each_member's_sign": {"agree": 3, "disagree": 0}, "on_each_pair's_order": {"agree": 3, "disagree": 0}, "mean_difference": 1.9, "mean_absolute_difference_as_percent_of_the_mean_size": 5.6, "mean_absolute_difference_in_changes_between_members_as_percent_of_their_mean_size": 3.9}, "r²SCAN-D4 against ωB97M-V": {"on_each_member's_sign": {"agree": 3, "disagree": 0}, "on_each_pair's_order": {"agree": 3, "disagree": 0}, "mean_difference": -4.83, "mean_absolute_difference_as_percent_of_the_mean_size": 14.2, "mean_absolute_difference_in_changes_between_members_as_percent_of_their_mean_size": 9.7}, "LC-ωPBE-D3(BJ) against ωB97M-V": {"on_each_member's_sign": {"agree": 3, "disagree": 0}, "on_each_pair's_order": {"agree": 3, "disagree": 0}, "mean_difference": 4.87, "mean_absolute_difference_as_percent_of_the_mean_size": 14.3, "mean_absolute_difference_in_changes_between_members_as_percent_of_their_mean_size": 9.9}, "CCSD(T) against ωB97M-V": {"on_each_member's_sign": {"agree": 3, "disagree": 0}, "on_each_pair's_order": {"agree": 3, "disagree": 0}, "mean_difference": -2.33, "mean_absolute_difference_as_percent_of_the_mean_size": 6.9, "mean_absolute_difference_in_changes_between_members_as_percent_of_their_mean_size": 6.9}, "ωB97M-V in C-PCM against ωB97M-V": {"on_each_member's_sign": {"agree": 3, "disagree": 0}, "on_each_pair's_order": {"agree": 3, "disagree": 0}, "mean_difference": -2.87, "mean_absolute_difference_as_percent_of_the_mean_size": 8.4, "mean_absolute_difference_in_changes_between_members_as_percent_of_their_mean_size": 7.2}}}]}